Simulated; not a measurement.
{"subject": "InGaZnO₄ with Br on 6.25% of the O sites (3.1×10²¹ cm⁻³)", "series": ["Dopants on 6.25% of the O sites of InGaZnO₄ (3.1×10²¹ cm⁻³)", "Br on O in InGaZnO₄"], "host": {"name": "InGaZnO₄", "space_group": "R3m", "conventional_vectors_ang": {"a": [-1.655, 2.867, 0.0], "b": [3.311, 0.0, 0.0], "c": [0.0, 0.0, -25.765]}, "about": "Its lattice was relaxed beforehand in our DFT code, with r²SCAN. It's a crystal with its Ga and Zn in separate layers. Real IGZO has those mixed, and in transistors is mostly amorphous.", "conduction_edge_at": "Γ", "valence_edge_at": "0.33 of the way from Γ to Z"}, "cell": {"about": "One neutral dopant in a periodic cell with the undoped lattice, so the dopants form an ordered array, all of them substitutional, with no pairs, clusters or compensating defects. It doesn't show whether so much can be dissolved, or how much of it would be active in a real sample. In particular, one neutral dopant can't form a negative DX centre by taking another's electron.", "formula": "Zn4In4Ga4O15Br", "nearest_dopants_apart_ang": 6.6, "vectors_ang": [[-3.311, 5.734, 0.0], [6.621, 0.0, 0.0], [0.0, -3.823, -8.588]]}, "structure": {"method": "r²SCAN in VASP 6.6.1 (our patched build), on a k-mesh of 4×4×4, shifted off Γ, with our own optimiser. PBEsol first relaxed 9 starts with no symmetry in a cell of 63 atoms: the dopant on each of the 4 distinct sites, and on the best one or two, with its neighbours moved out or in, with a bond broken in either of two ways, and shaken. r²SCAN then relaxed the lowest few there, each with the symmetry that it nearly had, and the best once more with no symmetry and a bond stretched. The lowest, and up to three others that might be lower at this concentration, were then relaxed in this cell. A form with less symmetry is taken only if it's lower by about 0.03 eV. In r²SCAN, a dopant whose valence differs from the replaced atom's began with a moment, and unless one is given lost it, or was lower without it. A hybrid's own relaxation, which wasn't run, might trap a carrier that this leaves free.", "site": "O 3a, beside 1 Ga and 3 Zn", "point_group": "3m", "keeps_the_site's_symmetry": true, "dopant's_move_ang": 0.29, "bonds_ang": ["Zn 2.363", "Zn 2.363", "Zn 2.363", "Ga 2.482"], "the_replaced_atom's_bonds_ang": ["Ga 1.971", "Zn 1.993", "Zn 1.993", "Zn 1.993"], "atoms_near_the_dopant_ang": ["Br 0.000 0.000 0.000", "Zn -2.008 1.159 -0.456", "Zn 2.008 1.160 -0.456", "Zn 0.000 -2.319 -0.456", "Ga 0.000 0.000 2.482", "O -1.638 0.946 2.287", "O 1.638 0.946 2.287", "O 0.000 -1.891 2.287", "O -1.668 0.963 -2.326", "O 1.668 0.963 -2.326", "O 0.000 -1.926 -2.326"], "other_forms": [{"energy_over_it_eV": 0.43, "site": "O 3a, beside 1 Zn and 3 In", "point_group": "3m", "keeps_the_site's_symmetry": true, "dopant's_move_ang": 0.34, "bonds_ang": ["Zn 2.257", "In 2.585", "In 2.585", "In 2.585"]}], "notes": ["The dopant's neighbours lie only 2.60 Å from the next dopant's, so this structure and its levels may be peculiar to this array."]}, "lattice_strain": {"method": "r²SCAN in VASP 6.6.1 (our patched build): the doped cell's stress, less the undoped cell's and corrected for the plane waves' cutoff and the forces left on its atoms, over the host's stiffness. This is the strain that would free the cell, to first order, averaged over the dopant's orientations. It includes the free carriers' own effect. The bands below are at the undoped lattice, and the gap's further change is the undoped host's under this strain, in r²SCAN.", "known_error": "Against measured lattices, for 17 dopants in Si, Ge, diamond, GaAs, GaSb and two oxides, the median error in the strain over the dopants' density was 0.25 Å³, or 9%, with every sign right, which passed our check. In those oxides, Nb's in SrTiO₃ was 1% too large, and Sn's in In₂O₃ 37% too small. It has no layered host.", "mean_linear_strain_percent": 1.992, "by_axis_percent": {"across c": 0.995, "along c": 3.984}, "linear_strain_over_the_dopants'_density_ang3": 6.49, "gap's_further_change_eV": -0.281}, "bands": {"method": "Each method is a self-consistent run in VASP 6.6.1 (our patched build) on the structure above, with a Gaussian smearing of 0.08 eV and no spin–orbit coupling. Our own script unfolds its orbitals by projecting them on the host's Bloch states. A doped cell's band edge is where most of the weight of the host's edge state has gone, so the dopant's own states may lie in the gap beyond it. Where the dopant splits degenerate states, an edge or valley is the mean of those that fold onto one k-point of the cell. Changes are from the same cell with no dopant, and an edge's own shift is against the mean potential at the cores of the host's atoms beyond the dopant's neighbours. A share on an atom is that of the weight within all the atoms' spheres. Carriers count as free where over half of their orbital (or 35%, if that gives a whole number of them) lies on the host's few states nearest the edge, or nearly all on its nearest dozen, and the edge itself holds some. Two filled orbitals that share one such state evenly count as one. The plane waves reach 430 eV, with the PAW files Br_GW, Ga_d_GW, In_d_GW, O_GW and Zn_GW. The undoped host's Fermi surface for that many carriers comes from fine k-meshes of its primitive cell, in the same method, at 0 K, and gives the rigid bands' values. The unfolded band's shift and slope at 2 pairs of k-points then give the values with the dopant, and those with the same carriers in a uniform background in its place. Those points lie away from the array's Bragg planes, on HSE06's surface for the nearest of 0.5, 1, 2 or 3 carriers in the cell. An ordered array also slows an orbital just by mixing in the host's states that it folds nearby, as a random alloy wouldn't. So the slope is divided by that which the same mixture of up to 14 of the nearest would have in the rigid bands. The Fermi level and the edges keep the array's repulsion between those states, except among nearly level ones, whose mean is taken. The optical mass is ne²/ε₀ωp², with ωp unscreened, so a measured plasma edge lies lower by about √ε∞. It has no enhancement by phonons. None of these functionals has the carriers' dynamical screening, which narrows a real doped crystal's gap, and only the hybrid has part of their exchange. The absorption edge is the lowest vertical transition that the carriers don't block, whether or not it's allowed, with no excitons or band tails. The band that holds no carriers is taken to shift as its edge does.", "known_error": "The masses missed our check against measured plasma energies: for 10 pairs of host and dopant, HSE06's median error was 32%, and the meta-GGAs' 19 to 34%. In HSE06, Mo in In₂O₃ got no mass, and counts as a miss. P in Ge was within 1%, Sn in In₂O₃ about 10% too light, C in GaAs 45% too heavy, and Nb in SrTiO₃ 65% too light. Two labs' masses for Al in ZnO themselves differ by a factor of 1.8. The rise of the absorption edge, or of the Fermi level over the valence edge, missed our check: for 10 donors in oxides and GaN, HSE06's was always above the measured one, by a median of 0.24 eV, or 82%, and the meta-GGAs' by 0.23 to 0.29 eV. It had the right order in 39 of the 41 pairs of one lab's samples that differ by over 0.05 eV. The gap's narrowing by carriers missed our check: for Si in β-Ga₂O₃ and Zn in GaAs, HSE06 gave only about 12% of that inferred from measurements, and the meta-GGAs about 5%. In our tests on F in ZnO and Al in Si, a cutoff of 620 eV with finer grids moved the meta-GGAs' change of gap, Fermi level and mass by at most 1%. For Al in 54 atoms of Si, a finer k-mesh moved HSE06's by 3%, 1% and under 1%. The array's shape matters. For 147 dopants in two shapes of cell, scaled to one concentration, r²SCAN's change of gap differed by a median of 0.012 eV (28% of it), and for one in ten by over 0.04 eV, or more than its own size. Between two shapes of cell, for 120 donors and acceptors in r²SCAN, the dopant's effect on the Fermi level differed by a median of 0.006 eV (2% of its depth), and for one in ten by over 0.04 eV (9%). Its effect on the mass differed by under 4% of the mass for nine in ten. ", "HSE06, a screened hybrid": {"k_mesh": "3×3×3, through Γ", "spin": "It was run without spin.", "outcome": "Each dopant gives 1 free electron to the host's conduction band, or 3.1×10²¹ cm⁻³.", "undoped_gap_eV": 2.996, "gap_change_eV": -0.127, "conduction_edge": {"shift_eV": -0.403, "weight_kept_percent": 89, "on_the_dopant_percent": 1.6}, "valence_edge": {"shift_eV": -0.276, "weight_kept_percent": 53, "on_the_dopant_percent": 21.0, "split_between": [{"shift_eV": -0.386, "weight_percent": 12}, {"shift_eV": -0.276, "weight_percent": 53}]}, "free_electrons": {"with_the_dopant": {"fermi_level_above_the_conduction_edge_eV": 1.871, "fermi_level_above_the_valence_edge_eV": 4.739, "absorption_edge's_rise_eV": 1.745, "optical_mass_in_electron_masses": 0.64, "unscreened_plasma_energy_eV": 2.57}, "undoped_in_a_uniform_background": {"gap_change_eV": -0.244, "fermi_level_above_the_conduction_edge_eV": 2.116, "absorption_edge's_rise_eV": 1.874, "optical_mass_in_electron_masses": 0.607, "unscreened_plasma_energy_eV": 2.64}, "undoped_with_rigid_bands": {"fermi_level_above_the_conduction_edge_eV": 2.006, "absorption_edge's_rise_eV": 2.008, "optical_mass_in_electron_masses": 0.634, "optical_mass_by_axis": {"across c": 0.532}, "unscreened_plasma_energy_eV": 2.58, "states_at_the_fermi_level_per_eV_cm3": 3.2e+21}}, "band_at_the_fermi_surface": {"slope_over_the_undoped_band's": 0.99, "at_each_pair_of_k_points": [0.99, 0.99], "with_only_the_seven_nearest_put_down_to_the_array": 0.89, "with_the_array's_own_slowing": 0.76, "weight_kept_percent": 66, "on_the_dopant_percent": 1.0, "mostly_in_its_shell": "p", "on_the_replaced_atom_when_undoped_percent": 2.5}, "notes": ["The dopant's effect on the Fermi level's depth is uncertain. Against the uniform background it's -0.25 eV by the sampled k-points, but -0.17 eV by the two cells' own k-meshes, of a depth of 1.87 eV.", "The mass with the dopant is rough, and may change much with the cell, since the band keeps only 66% of its weight at the sampled k-points."]}, "r²SCAN, a meta-GGA": {"k_mesh": "6×6×6, shifted off Γ", "spin": "It was run without spin.", "outcome": "Each dopant gives 1 free electron to the host's conduction band, or 3.1×10²¹ cm⁻³.", "undoped_gap_eV": 1.748, "gap_change_eV": 0.242, "conduction_edge": {"shift_eV": -0.139, "weight_kept_percent": 90, "on_the_dopant_percent": 1.6}, "valence_edge": {"shift_eV": -0.381, "weight_kept_percent": 68, "on_the_dopant_percent": 11.0}, "free_electrons": {"with_the_dopant": {"fermi_level_above_the_conduction_edge_eV": 1.776, "fermi_level_above_the_valence_edge_eV": 3.766, "absorption_edge's_rise_eV": 2.02, "optical_mass_in_electron_masses": 0.694, "unscreened_plasma_energy_eV": 2.47}, "undoped_in_a_uniform_background": {"gap_change_eV": -0.003, "fermi_level_above_the_conduction_edge_eV": 1.997, "absorption_edge's_rise_eV": 1.996, "optical_mass_in_electron_masses": 0.653, "unscreened_plasma_energy_eV": 2.55}, "undoped_with_rigid_bands": {"fermi_level_above_the_conduction_edge_eV": 1.979, "absorption_edge's_rise_eV": 1.981, "optical_mass_in_electron_masses": 0.655, "optical_mass_by_axis": {"across c": 0.56}, "unscreened_plasma_energy_eV": 2.54, "states_at_the_fermi_level_per_eV_cm3": 3.4e+21}}, "band_at_the_fermi_surface": {"slope_over_the_undoped_band's": 0.94, "at_each_pair_of_k_points": [0.94, 0.95], "with_only_the_seven_nearest_put_down_to_the_array": 0.86, "with_the_array's_own_slowing": 0.73, "weight_kept_percent": 66, "on_the_dopant_percent": 1.0, "mostly_in_its_shell": "p", "on_the_replaced_atom_when_undoped_percent": 2.6}, "notes": ["The dopant's effect on the Fermi level's depth is uncertain. Against the uniform background it's -0.22 eV by the sampled k-points, but -0.16 eV by the two cells' own k-meshes, of a depth of 1.78 eV.", "The mass with the dopant is rough, and may change much with the cell, since the band keeps only 66% of its weight at the sampled k-points."]}, "TASK, a meta-GGA made for band gaps": {"k_mesh": "6×6×6, shifted off Γ", "spin": "It was run without spin.", "outcome": "Each dopant gives 1 free electron to the host's conduction band, or 3.1×10²¹ cm⁻³.", "undoped_gap_eV": 2.669, "gap_change_eV": 0.074, "conduction_edge": {"shift_eV": -0.3, "weight_kept_percent": 87, "on_the_dopant_percent": 1.4}, "valence_edge": {"shift_eV": -0.374, "weight_kept_percent": 70, "on_the_dopant_percent": 8.7}, "free_electrons": {"with_the_dopant": {"fermi_level_above_the_conduction_edge_eV": 1.613, "fermi_level_above_the_valence_edge_eV": 4.356, "absorption_edge's_rise_eV": 1.689, "optical_mass_in_electron_masses": 0.707, "unscreened_plasma_energy_eV": 2.45}, "undoped_in_a_uniform_background": {"gap_change_eV": -0.074, "fermi_level_above_the_conduction_edge_eV": 1.933, "absorption_edge's_rise_eV": 1.862, "optical_mass_in_electron_masses": 0.646, "unscreened_plasma_energy_eV": 2.56}, "undoped_with_rigid_bands": {"fermi_level_above_the_conduction_edge_eV": 1.899, "absorption_edge's_rise_eV": 1.901, "optical_mass_in_electron_masses": 0.652, "optical_mass_by_axis": {"across c": 0.548}, "unscreened_plasma_energy_eV": 2.55, "states_at_the_fermi_level_per_eV_cm3": 3.3e+21}}, "band_at_the_fermi_surface": {"slope_over_the_undoped_band's": 0.92, "at_each_pair_of_k_points": [0.92, 0.92], "with_only_the_seven_nearest_put_down_to_the_array": 0.8, "with_the_array's_own_slowing": 0.63, "weight_kept_percent": 56, "on_the_dopant_percent": 0.7, "mostly_in_its_shell": "p", "on_the_replaced_atom_when_undoped_percent": 2.4}, "notes": ["The dopant's effect on the Fermi level's depth is uncertain. Against the uniform background it's -0.32 eV by the sampled k-points, but -0.26 eV by the two cells' own k-meshes, of a depth of 1.61 eV.", "The mass with the dopant is rough, and may change much with the cell, since the band keeps only 56% of its weight at the sampled k-points."]}, "LAK, a meta-GGA made for gaps and bonding": {"k_mesh": "6×6×6, shifted off Γ", "spin": "It was run without spin.", "outcome": "Each dopant gives 1 free electron to the host's conduction band, or 3.1×10²¹ cm⁻³.", "undoped_gap_eV": 1.981, "gap_change_eV": 0.279, "conduction_edge": {"shift_eV": -0.12, "weight_kept_percent": 89, "on_the_dopant_percent": 1.5}, "valence_edge": {"shift_eV": -0.399, "weight_kept_percent": 69, "on_the_dopant_percent": 9.2}, "free_electrons": {"with_the_dopant": {"fermi_level_above_the_conduction_edge_eV": 1.72, "fermi_level_above_the_valence_edge_eV": 3.98, "absorption_edge's_rise_eV": 2.002, "optical_mass_in_electron_masses": 0.687, "unscreened_plasma_energy_eV": 2.48}, "undoped_in_a_uniform_background": {"gap_change_eV": 0.034, "fermi_level_above_the_conduction_edge_eV": 1.961, "absorption_edge's_rise_eV": 1.998, "optical_mass_in_electron_masses": 0.641, "unscreened_plasma_energy_eV": 2.57}, "undoped_with_rigid_bands": {"fermi_level_above_the_conduction_edge_eV": 1.952, "absorption_edge's_rise_eV": 1.954, "optical_mass_in_electron_masses": 0.642, "optical_mass_by_axis": {"across c": 0.554}, "unscreened_plasma_energy_eV": 2.57, "states_at_the_fermi_level_per_eV_cm3": 3.4e+21}}, "band_at_the_fermi_surface": {"slope_over_the_undoped_band's": 0.93, "at_each_pair_of_k_points": [0.93, 0.94], "with_only_the_seven_nearest_put_down_to_the_array": 0.84, "with_the_array's_own_slowing": 0.71, "weight_kept_percent": 64, "on_the_dopant_percent": 1.0, "mostly_in_its_shell": "p", "on_the_replaced_atom_when_undoped_percent": 2.6}, "notes": ["The dopant's effect on the Fermi level's depth is uncertain. Against the uniform background it's -0.24 eV by the sampled k-points, but -0.17 eV by the two cells' own k-meshes, of a depth of 1.72 eV.", "The mass with the dopant is rough, and may change much with the cell, since the band keeps only 64% of its weight at the sampled k-points."]}}, "run_times": ["PBEsol relaxation of a doped cell in VASP, 9 runs (63 atoms): 217 to 525 s each on 8 vCPUs (AMD EPYC, Intel Xeon).", "r²SCAN relaxation of a doped cell in VASP, 3 runs (63 atoms): 3,471 to 5,453 s each on 32 vCPUs (AMD EPYC, Intel Xeon).", "r²SCAN relaxation of a doped cell in VASP, 2 runs (28 atoms): 1,279 to 1,514 s each on 8 vCPUs (AMD EPYC).", "r²SCAN bands of the doped cell in VASP (28 atoms): 668 s on 16 vCPUs (AMD EPYC).", "r²SCAN stress of the doped cell in VASP (28 atoms): 884 s on 16 vCPUs (AMD EPYC).", "r²SCAN stress of the undoped cell in VASP (28 atoms): 1,023 s on 16 vCPUs (AMD EPYC).", "r²SCAN bands of the undoped cell in VASP (28 atoms): 681 s on 16 vCPUs (AMD EPYC).", "r²SCAN bands of the undoped cell with carriers in a uniform background in VASP (28 atoms): 618 s on 16 vCPUs (AMD EPYC).", "TASK bands of the doped cell in VASP (28 atoms): 450 s on 16 vCPUs (AMD EPYC).", "TASK bands of the undoped cell in VASP (28 atoms): 800 s on 16 vCPUs (Intel Xeon).", "TASK bands of the undoped cell with carriers in a uniform background in VASP (28 atoms): 610 s on 16 vCPUs (AMD EPYC).", "LAK bands of the doped cell in VASP (28 atoms): 435 s on 16 vCPUs (AMD EPYC).", "LAK bands of the undoped cell in VASP (28 atoms): 643 s on 16 vCPUs (AMD EPYC).", "LAK bands of the undoped cell with carriers in a uniform background in VASP (28 atoms): 654 s on 16 vCPUs (AMD EPYC).", "HSE06 bands of the doped cell in VASP (28 atoms): 2,702 s on 32 vCPUs (AMD EPYC).", "HSE06 bands of the undoped cell in VASP (28 atoms): 2,366 s on 32 vCPUs (AMD EPYC).", "HSE06 bands of the undoped cell with carriers in a uniform background in VASP (28 atoms): 2,464 s on 32 vCPUs (AMD EPYC)."]}